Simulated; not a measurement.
{"formula": "Li4Fe5Sb3O16", "space_group": "Cm", "property": "magnetic ground state among collinear orders", "method": {"name": "r²SCAN+U (U = 2.5 eV on Fe)", "program": "dft", "known_error": "On oxides and halides with a U in our tests, it told rightly whether a magnet has a net moment or is an antiferromagnet in 158 of 184, missed measured ordered moments by 0.3 μB on average, and gave an order to 10 of 11 that really have none. Its competing phases and elements may have used any of our builds. Put on one zero, their energies agreed within 0.13 meV per atom in nine of ten, but about one magnetic run in fifty ended in another state."}, "notes": ["The moments are spins alone, and a site's is that within a sphere whose radius is about 0.4 of its atom's shortest bond.", "A label such as Fe1 counts that element's sites, in the structure's order.", "The values with spin–orbit coupling rest on a further run, with no atom moved and the spins started along c. All the others leave it out.", "In our tests on oxides, the gap in r²SCAN with a U missed measured ones by 0.5 eV on average, and was about as often too wide as too narrow."], "caution": "Some of these results are doubtful; see the notes after them.", "structure": {"cell": {"a": 10.542, "b": 6.045, "c": 9.683, "beta": 90.21}, "sites": [["Li", "2a", 0, 0, 0], ["Li", "2a", 0.0048, 0, 0.5102], ["Li", "2a", 0.331, 0, 0.6199], ["Li", "2a", 0.6659, 0, 0.1048], ["Fe", "2a", 0.1561, 0, 0.2855], ["Fe", "2a", 0.3139, 0, -0.0004], ["Fe", "2a", 0.6442, 0, 0.5154], ["Fe", "4b", 0.077, 0.2566, 0.7879], ["Sb", "2a", 0.8216, 0, 0.7892], ["Sb", "4b", 0.405, 0.2467, 0.2845], ["O", "2a", 0.156, 0, 0.9056], ["O", "2a", 0.3316, 0, 0.3998], ["O", "2a", 0.4764, 0, 0.164], ["O", "2a", 0.5125, 0, 0.6718], ["O", "2a", 0.6624, 0, 0.9025], ["O", "2a", 0.8295, 0, 0.3964], ["O", "2a", 0.9798, 0, 0.1796], ["O", "2a", 0.9889, 0, 0.694], ["O", "4b", 0.059, 0.2419, 0.3962], ["O", "4b", 0.2382, 0.2742, 0.6723], ["O", "4b", 0.2585, 0.2268, 0.1605], ["O", "4b", 0.4077, 0.2613, 0.905]], "relaxed_in": "r²SCAN+U (U = 2.5 eV on Fe)", "starting_structure": "a calculated one from the Materials Project"}, "values": {"magnetic_order": "ferrimagnetic", "kind_of_order_is_decided_in_this_method": false, "net_moment_μB_per_formula_unit": 5.0, "magnetisation_T": 0.19, "site_moments_μB": {"Fe1": 3.45, "Fe2": -3.89, "Fe3": -3.45, "Fe4": 3.95, "O2": 0.03, "O3": -0.04, "O4": 0.24, "O5": 0.18, "O8": 0.14, "O10": 0.09, "O11": -0.03}, "with_spin_orbit": {"sizes_of_spin_moments_μB": {"Fe": {"from": 3.45, "to": 3.95}, "O": {"from": 0.0, "to": 0.24}}, "net_spin_moment_μB_per_formula_unit": 5.0}, "without_it_on_the_same_k_points": {"sizes_of_spin_moments_μB": {"Fe": {"from": 3.45, "to": 3.95}, "O": {"from": 0.0, "to": 0.24}}, "net_spin_moment_μB_per_formula_unit": 5.0}, "list_of_orders": [{"order": "spins opposed in none of the Fe4–Fe4 pairs at 2.94 Å, all of the Fe3–Fe4 pairs at 3.09 Å, none of the Fe1–Fe2 pairs at 3.21 Å, all of the Fe2–Fe4 pairs at 3.60 Å and all of the Fe1–Fe3 pairs at 3.77 Å", "energy_meV_per_magnetic_atom": -40}, {"order": "the ground state's order (spins opposed in none of the Fe4–Fe4 pairs at 2.94 Å, all of the Fe3–Fe4 pairs at 3.09 Å, all of the Fe1–Fe2 pairs at 3.21 Å, all of the Fe2–Fe4 pairs at 3.60 Å and all of the Fe1–Fe3 pairs at 3.77 Å)", "energy_meV_per_magnetic_atom": -40}, {"order": "spins opposed in none of the Fe4–Fe4 pairs at 2.94 Å, none of the Fe3–Fe4 pairs at 3.09 Å, none of the Fe1–Fe2 pairs at 3.21 Å, all of the Fe2–Fe4 pairs at 3.60 Å and all of the Fe1–Fe3 pairs at 3.77 Å", "energy_meV_per_magnetic_atom": -40}, {"order": "spins opposed in all of the Fe4–Fe4 pairs at 2.94 Å, half of the Fe3–Fe4 pairs at 3.09 Å, all of the Fe1–Fe2 pairs at 3.21 Å, half of the Fe2–Fe4 pairs at 3.60 Å and all of the Fe1–Fe3 pairs at 3.77 Å", "energy_meV_per_magnetic_atom": -22}, {"order": "parallel spins", "energy_meV_per_magnetic_atom": 0}]}, "ground_state": {"method": "r²SCAN+U", "program": "dft", "energy_above_hull_meV_per_atom": 62}, "notes_on_the_results": {"notes": ["By their coarse meshes of k-points, the list's energies can be several meV off.", "The magnetic order is undecided, since the lowest states are too close to rank with confidence. One of them has opposed spins and no net moment, and the values are for another. Spins are parallel out to 2.94 Å, and opposed in all of the Fe3–Fe4 pairs at 3.11 Å and in all of the Fe1–Fe2 pairs at 3.23 Å.", "This is the lowest state found from 37 collinear starts. The list's distances and energies, per Fe, are from rougher runs with fewer k-points, on the structure relaxed from parallel spins. With the two compared states relaxed and with the full k-points, this state lies 43 meV per Fe below parallel spins. The order that is lowest in the list ends 0.2 meV per Fe above this one. The list leaves out further states, from −40 up.", "The electrons with a U may settle in several states, and this is the lowest that a search found in this cell."]}}